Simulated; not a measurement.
{"material": "HfSi₂ on AlGaAs₂(001)", "family": "semiconductors under one contact", "design": {"semiconductor": "AlGaAs2", "face": "(001)", "contact": "HfSi2"}, "name": "HfSi₂ on AlGaAs₂(001)", "semiconductor": "AlGaAs2", "semiconductor_face": "(001)", "contact": "HfSi2", "contact_structure": "C49", "contact_space_group": "Cmcm", "spin": "none, so any magnetic order is left out", "terminating_element": null, "segregated_element": null, "method": "Periodic cells of alternating semiconductor and contact, each with two interfaces and its own orientation of the contact, which takes the strain. The learned potential PET-MAD chose each cell's endings and arrangement. Our DFT code then relaxed all but the semiconductor's middle in r²SCAN (PAW, 480 eV). A barrier joins r²SCAN's Fermi level to the bulk's HSE06 band edges through the electrostatic potential in that middle, with spin–orbit coupling in the valence edge. It and the interface energy are means of the cell's two interfaces. The interface energy is against the bulk semiconductor and the strained contact, whose strain energy is the learned potential's, at the chemical potentials given, which are in the middle of any range that is left free, and against the pure element for any added atoms. That with no reservoir has each cell at the potentials that favour it least, of those that the two crystals allow with the difference between the two mixed elements held as given. A relaxation has settled once its forces are under 0.12 eV/Å and the next step promises under 0.03 eV, or once they are under 0.35 eV/Å and two steps have gained under 0.03 eV.", "check_against_measurements": {"summary": "The calculated electron barriers were compared with 84 published values, for cleanly laid metals and a few silicides on 16 semiconductors, and their difference between two semiconductors under one contact was 0.42 eV off (root mean square), or 0.38 eV without two partly finished cases. Diamond, SiC, GaN and ZnO were then set aside, as their barriers had been 0.6 to 1.2 eV off in separate checks of changing the contact, and on the other eleven it was 0.30 eV off, against 0.58 eV for predicting none, with barriers that were 0.16 eV too low on average, and nearly 0.4 eV on ZnS, ZnTe and CdTe. The difference between two contacts on one III–V crystal was worse than predicting none, and so was that between two nitrides or other such compounds on Si or Ge. On Ge, counting a later comparison, six of the seven contacts that were calculated under 0.35 eV measure 0.49 to 0.60. The ordered alloys, InAs, GaSb, AlSb, AlP, BP, BAs, BeTe, CdSe, the polar faces of CdS, compound contacts on any of these but Si and Ge, hole barriers, interface energies and the effect of changing the face are unchecked.", "properties": {"electron barrier": {"bar": "missed, with an error in a change of 0.42 eV, against a bar of 0.40 and 1.50 for predicting no change, once two partly finished cases are counted", "least_change_taken_as_resolved": "0.45 eV"}}, "failed": {"a barrier's change between two contacts on one III–V crystal": "an error in a change of 0.22 eV, against a bar of 0.40 and 0.17 for predicting no change", "a barrier's change between two nitrides or other such compounds on Si or Ge": "an error in a change of 0.36 eV, against a bar of 0.40 and 0.26 for predicting no change"}}, "notes": ["arsenic's chemical potential is against its layers as r²SCAN relaxed them, which lie much further apart than in grey arsenic", "every interface is clean and at 0 K; the search lets the outer 3 to 4 Å of each crystal mix, which for a reactive metal can take up most or all of the contact, as that may be only 11 Å thick", "the search is short and can miss the lowest arrangement, and the barriers have no image lowering or band bending", "the k-mesh is shifted to leave out the zone's centre, so states at a band's very edge aren't sampled; a negative barrier means that the Fermi level lies in the band, and its size is rough", "VASP supplied the band edges' small steps from the k-mesh to the true extrema, and the spin–orbit shift", "the two mixed elements' chemical potentials differ as the energies of formation of AlAs and GaAs do, or as nearly as the contact allows", "AlGaAs₂ is an ordered crystal, which stands for the alloy with equal parts", "a parent compound's calculated gap is 0.2 to 0.4 eV too narrow, so this crystal's is probably narrower than the real alloy's"], "caution": "Some of these results are doubtful; see the notes after them.", "electron_barrier_eV": 1.01, "hole_barrier_eV": 0.73, "hse06_band_gap_eV": 1.74, "interface_energy_J_per_m2": -0.04, "interface_energy_with_no_reservoir_J_per_m2": 0.82, "values_are": "means over the cells", "cells_without_a_result": 0, "barrier_standard_error_eV": 0.14, "barrier_standard_error_is": "from the 0.14 eV by which such a contact's cells usually scatter", "chemical_potentials_against_the_elements_eV": {"Al": -0.79, "Ga": -0.45, "As": -0.45, "Hf": -0.84, "Si": -0.42}, "cells": [{"contact_face": "(010)", "contact_strains_percent": [-1.4, -1.8], "area_angstrom2": 64.5, "formula": "Al16As38Ga16Hf20Si30", "electron_barrier_eV": 1.01, "hole_barrier_eV": 0.73, "interface_energy_J_per_m2": -0.04, "k_mesh": [4, 4, 1], "largest_force_eV_per_angstrom": 0.041, "relaxation_settled": true, "thickest_mixed_layer_angstrom": 0.0, "contact_atoms": 50, "contact_atoms_over_3.6_angstrom_from_the_semiconductors": 31, "structure_from_the_learned_potential": {"lattice_angstrom": [[8.029, 0.0, 0.0], [0.0, 8.029, 0.0], [1.594, 0.774, 37.395]], "species": ["Si", "Si", "Si", "Si", "Si", "Si", "Si", "Si", "Si", "Si", "Hf", "Hf", "Hf", "Hf", "Hf", "As", "As", "As", "As", "As", "Al", "Al", "Al", "Al", "As", "As", "As", "As", "Ga", "Ga", "Ga", "Ga", "As", "As", "As", "As", "Al", "Al", "Al", "Al", "As", "As", "As", "As", "Ga", "Ga", "Ga", "Ga", "As", "As", "As", "As", "Al", "Al", "Al", "Al", "As", "As", "As", "As", "Ga", "Ga", "Ga", "Ga", "As", "As", "As", "As", "Al", "Al", "Al", "Al", "As", "As", "As", "As", "Ga", "Ga", "Ga", "Ga", "As", "As", "As", "As", "As", "Hf", "Hf", "Hf", "Hf", "Hf", "Si", "Si", "Si", "Si", "Si", "Si", "Si", "Si", "Si", "Si", "Hf", "Hf", "Hf", "Hf", "Hf", "Si", "Si", "Si", "Si", "Si", "Si", "Si", "Si", "Si", "Si", "Hf", "Hf", "Hf", "Hf", "Hf"], "cartesian_positions_angstrom": [[6.033, 8.038, -15.031], [2.018, 4.025, -15.019], [0.42, 7.248, -15.016], [3.617, 0.802, -15.016], [5.237, 5.625, -15.018], [6.829, 2.424, -15.018], [7.642, 4.82, -15.016], [4.424, 3.226, -15.016], [2.829, 6.436, -15.003], [1.207, 1.611, -15.003], [6.86, 6.432, -12.935], [5.207, 1.611, -12.934], [3.643, 4.835, -12.899], [0.396, 3.208, -12.899], [2.022, 8.035, -12.815], [1.235, 5.587, -11.924], [2.801, 2.456, -11.926], [4.528, 7.257, -11.847], [7.539, 0.787, -11.85], [6.032, 4.024, -11.62], [5.74, 5.956, -9.978], [6.307, 2.084, -9.983], [1.85, 6.69, -9.818], [2.167, 1.354, -9.825], [7.829, 6.157, -8.561], [4.218, 1.879, -8.564], [3.826, 5.924, -8.492], [0.191, 2.114, -8.496], [4.0, 3.903, -7.116], [0.014, 4.133, -7.115], [4.069, 7.959, -7.082], [7.98, 0.08, -7.081], [6.025, 0.0, -5.621], [6.023, 4.015, -5.691], [2.01, 0.0, -5.692], [2.008, 4.015, -5.671], [6.022, 6.022, -4.256], [6.022, 2.007, -4.256], [2.007, 6.022, -4.256], [2.007, 2.007, -4.256], [0.0, 6.022, -2.844], [0.0, 2.007, -2.844], [4.015, 6.022, -2.844], [4.015, 2.007, -2.844], [0.0, 0.0, -1.422], [0.0, 4.015, -1.422], [4.015, 0.0, -1.422], [4.015, 4.015, -1.422], [6.022, 0.0, 0.0], [6.022, 4.015, 0.0], [2.007, 0.0, 0.0], [2.007, 4.015, 0.0], [6.022, 6.022, 1.411], [6.022, 2.007, 1.411], [2.007, 6.022, 1.411], [2.007, 2.007, 1.411], [0.0, 6.022, 2.822], [0.0, 2.007, 2.822], [4.015, 6.022, 2.822], [4.015, 2.007, 2.822], [0.0, 0.0, 4.245], [0.0, 4.015, 4.245], [4.015, 0.0, 4.245], [4.015, 4.015, 4.245], [6.022, -0.003, 5.682], [6.023, 4.009, 5.703], [2.008, -0.003, 5.701], [2.008, 4.011, 5.617], [1.92, 5.962, 7.062], [2.092, 2.06, 7.064], [5.905, 6.034, 7.11], [6.136, 1.987, 7.117], [7.929, 6.219, 8.481], [4.11, 1.798, 8.486], [3.871, 5.792, 8.529], [0.143, 2.222, 8.535], [3.302, 7.829, 9.772], [0.719, 0.177, 9.775], [7.972, 4.309, 9.966], [4.061, 3.705, 9.975], [6.021, 3.995, 11.634], [1.219, 5.498, 11.889], [2.798, 2.486, 11.895], [7.603, 0.749, 11.894], [4.438, 7.238, 11.896], [2.005, 8.008, 12.827], [6.828, 6.384, 12.888], [5.215, 1.603, 12.889], [3.618, 4.819, 12.915], [0.395, 3.167, 12.918], [6.021, 8.009, 14.998], [7.62, 4.789, 15.004], [3.61, 0.789, 15.001], [1.215, 1.577, 15.004], [4.423, 3.2, 15.004], [0.4, 7.195, 15.002], [2.798, 6.412, 15.003], [5.222, 5.604, 15.01], [6.818, 2.382, 15.011], [2.005, 3.993, 15.027], [7.63, 0.776, 17.133], [2.812, 2.385, 17.138], [1.202, 5.599, 17.138], [6.022, 3.992, 17.142], [4.415, 7.208, 17.132], [0.401, 3.187, 17.91], [3.613, 4.798, 17.91], [2.007, 8.006, 17.913], [6.823, 6.402, 17.912], [5.221, 1.584, 17.91], [6.823, 2.39, 19.477], [2.007, 3.998, 19.473], [0.402, 7.208, 19.478], [5.216, 5.602, 19.476], [3.613, 0.785, 19.472], [7.627, 4.799, 20.245], [2.813, 6.408, 20.256], [1.206, 1.589, 20.247], [6.019, 8.01, 20.247], [4.411, 3.191, 20.255]]}, "structure_relaxed_in_r2scan": {"lattice_angstrom": [[8.029, 0.0, 0.0], [0.0, 8.029, 0.0], [1.598, 0.776, 37.481]], "species": ["Si", "Si", "Si", "Si", "Si", "Si", "Si", "Si", "Si", "Si", "Hf", "Hf", "Hf", "Hf", "Hf", "As", "As", "As", "As", "As", "Al", "Al", "Al", "Al", "As", "As", "As", "As", "Ga", "Ga", "Ga", "Ga", "As", "As", "As", "As", "Al", "Al", "Al", "Al", "As", "As", "As", "As", "Ga", "Ga", "Ga", "Ga", "As", "As", "As", "As", "Al", "Al", "Al", "Al", "As", "As", "As", "As", "Ga", "Ga", "Ga", "Ga", "As", "As", "As", "As", "Al", "Al", "Al", "Al", "As", "As", "As", "As", "Ga", "Ga", "Ga", "Ga", "As", "As", "As", "As", "As", "Hf", "Hf", "Hf", "Hf", "Hf", "Si", "Si", "Si", "Si", "Si", "Si", "Si", "Si", "Si", "Si", "Hf", "Hf", "Hf", "Hf", "Hf", "Si", "Si", "Si", "Si", "Si", "Si", "Si", "Si", "Si", "Si", "Hf", "Hf", "Hf", "Hf", "Hf"], "cartesian_positions_angstrom": [[6.031, 8.037, -15.058], [2.016, 4.022, -15.043], [0.424, 7.246, -15.037], [3.607, 0.799, -15.037], [5.239, 5.619, -15.038], [6.822, 2.425, -15.039], [7.638, 4.823, -15.045], [4.423, 3.222, -15.044], [2.823, 6.432, -15.033], [1.209, 1.612, -15.034], [6.869, 6.455, -12.959], [5.192, 1.59, -12.959], [3.631, 4.816, -12.92], [0.399, 3.227, -12.92], [2.015, 8.037, -12.854], [1.259, 5.605, -11.926], [2.77, 2.439, -11.923], [4.533, 7.221, -11.854], [7.527, 0.822, -11.854], [6.029, 4.02, -11.586], [5.736, 5.961, -9.977], [6.314, 2.077, -9.976], [1.848, 6.68, -9.834], [2.172, 1.359, -9.837], [7.825, 6.155, -8.557], [4.223, 1.88, -8.557], [3.828, 5.931, -8.491], [0.191, 2.103, -8.49], [4.0, 3.907, -7.117], [0.017, 4.127, -7.116], [4.077, 7.957, -7.078], [7.971, 0.077, -7.077], [6.023, 0.0, -5.618], [6.022, 4.015, -5.698], [2.009, 0.0, -5.702], [2.008, 4.015, -5.671], [6.022, 6.022, -4.256], [6.022, 2.007, -4.256], [2.007, 6.022, -4.256], [2.007, 2.007, -4.256], [0.0, 6.022, -2.844], [0.0, 2.007, -2.844], [4.015, 6.022, -2.844], [4.015, 2.007, -2.844], [0.0, 0.0, -1.422], [0.0, 4.015, -1.422], [4.015, 0.0, -1.422], [4.015, 4.015, -1.422], [6.022, 0.0, 0.0], [6.022, 4.015, 0.0], [2.007, 0.0, 0.0], [2.007, 4.015, 0.0], [6.022, 6.022, 1.411], [6.022, 2.007, 1.411], [2.007, 6.022, 1.411], [2.007, 2.007, 1.411], [0.0, 6.022, 2.822], [0.0, 2.007, 2.822], [4.015, 6.022, 2.822], [4.015, 2.007, 2.822], [0.0, 0.0, 4.245], [0.0, 4.015, 4.245], [4.015, 0.0, 4.245], [4.015, 4.015, 4.245], [6.022, -0.003, 5.67], [6.022, 4.01, 5.696], [2.007, -0.003, 5.694], [2.007, 4.01, 5.608], [1.915, 5.958, 7.057], [2.099, 2.062, 7.058], [5.91, 6.035, 7.11], [6.133, 1.986, 7.113], [7.934, 6.207, 8.478], [4.108, 1.807, 8.48], [3.872, 5.802, 8.514], [0.143, 2.211, 8.517], [3.302, 7.842, 9.791], [0.714, 0.168, 9.79], [7.989, 4.282, 9.956], [4.053, 3.73, 9.959], [6.022, 3.997, 11.588], [1.183, 5.502, 11.877], [2.832, 2.49, 11.879], [7.624, 0.732, 11.888], [4.419, 7.262, 11.889], [2.006, 8.012, 12.837], [6.808, 6.392, 12.882], [5.236, 1.601, 12.882], [3.595, 4.83, 12.92], [0.42, 3.162, 12.92], [6.022, 8.01, 15.002], [7.617, 4.787, 15.004], [3.616, 0.789, 15.004], [1.214, 1.577, 15.002], [4.427, 3.205, 15.004], [0.399, 7.203, 15.004], [2.799, 6.416, 15.001], [5.22, 5.605, 15.013], [6.825, 2.388, 15.014], [2.007, 3.996, 15.023], [7.63, 0.78, 17.145], [2.811, 2.383, 17.139], [1.201, 5.608, 17.14], [6.022, 3.996, 17.15], [4.415, 7.213, 17.141], [0.404, 3.192, 17.946], [3.611, 4.8, 17.945], [2.007, 8.009, 17.954], [6.821, 6.407, 17.953], [5.222, 1.586, 17.949], [6.828, 2.388, 19.489], [2.008, 3.997, 19.486], [0.401, 7.208, 19.493], [5.216, 5.6, 19.489], [3.615, 0.783, 19.484], [7.627, 4.798, 20.292], [2.813, 6.405, 20.302], [1.211, 1.588, 20.303], [6.016, 8.009, 20.304], [4.414, 3.189, 20.3]]}}], "notes_on_the_results": {"notes": ["in cell 1 the two interfaces together are rich in the semiconductor's anions, as the search could choose among a face's endings and add atoms; a real contact with fewer to draw on could have another barrier", "a negative interface energy may mean that the two crystals gain by reacting, or may come from where a free chemical potential was put in its range. The barrier is that of the arrangements found, and another search could give a different one", "the search could add or remove atoms at the chemical potentials given, as if from a reservoir, and the interface energy includes what that gained; had the two crystals been their only source, with pure elements left over or the alloy's proportions shifted, the same cells would give 0.82 J/m², or less if those elements reacted in turn", "along (001) this ordered alloy is a stack of pure planes, and the search tried only three of each face's four endings, so which parent compound's layer meets the contact, and a surplus of up to a plane, may come from that limit or from only a slight preference"]}, "run_times": ["structure search with the learned potential PET-MAD (120 atoms): 677 s on 16 vCPUs (AMD EPYC).", "r²SCAN relaxation in our DFT code (120 atoms): 135 s on 16 vCPUs (Intel Xeon).", "r²SCAN single point in our DFT code (120 atoms): 1,112 s on 16 vCPUs (Intel Xeon)."]}